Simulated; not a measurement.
{"formula": "Sc3Pd4Ga", "space_group": "P4/mmm", "property": "plasma frequency and Fermi velocity", "method": {"name": "r²SCAN", "program": "The DFT code and BoltzTraP2 26.3.1", "known_error": "In our tests on 28 metals, its plasma frequencies missed the measured ones by 13% in the median and were mostly too high, most of all in the magnets Fe and FeSn, at 1.7 and 2.6 times the measured."}, "notes": ["BoltzTraP2 interpolated the bands from 144 irreducible k-points. The sums over the Fermi surface are at 300 K, without spin–orbit coupling. The plasma frequency is Drude's, unscreened. All electrons are taken to have one mean free path λ, which isn't calculated. Correlations that make electrons heavier are left out."], "structure": {"cell": {"a": 4.575, "c": 6.47}, "sites": [["Sc", "1a", 0, 0, 0], ["Sc", "1b", 0, 0, 0.5], ["Sc", "1c", 0.5, 0.5, 0], ["Pd", "4i", 0, 0.5, 0.2546], ["Ga", "1d", 0.5, 0.5, 0.5]], "relaxed_in": "r²SCAN", "starting_structure": "a calculated one from the Alexandria database"}, "values": {"plasma_frequency_eV": 5.08, "rms_fermi_velocity_1e5_m_per_s": 5.56, "resistivity_times_mean_free_path_1e-16_ohm_m2": 11.0, "lowest_plasma_frequency_eV": 4.85, "highest_plasma_frequency_eV": 5.53, "resistivity_times_mean_free_path_along_best_axis_1e-16_ohm_m2": 8.85, "resistivity_times_mean_free_path_along_worst_axis_1e-16_ohm_m2": 12.5}, "ground_state": {"method": "r²SCAN", "program": "dft", "energy_above_hull_meV_per_atom": 50, "magnetic_order": "none"}, "notes_on_the_results": {"notes": ["The plasma frequency is 4.85 eV in the ab plane and 5.53 along c, with a root mean square of 5.08. On their own k-mesh, these sums have 0.54 states per eV and atom at the Fermi level.", "The resistivity times λ is 12.5 × 10⁻¹⁶ Ω m² in the ab plane and 8.85 along c, with a harmonic mean of 11.0."]}, "run_times": {"this_property": ["r²SCAN single point with band energies, 2 runs (8 atoms, 360 k-points): 12 s (bands at 60 k-points) and 14 s (bands at 144 k-points) on 4 vCPUs (AMD EPYC).", "r²SCAN single point with band energies (8 atoms, 360 k-points, bands at 320 k-points): 10 s on 16 vCPUs (AMD EPYC).", "BoltzTraP2, band interpolation and Boltzmann transport, 2 runs (8 atoms, 6 bands): 6 s (144 irreducible k-points) and 7 s (60 irreducible k-points) on 4 vCPUs (AMD EPYC).", "Together these used 5.3 vCPU-minutes."]}}